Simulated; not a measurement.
{"series": "Crystals of Zr with 2 ligands bound by 1 Cl, 2 ligands bound by 5 C", "what_changes": "the ligands, or the crystal's form", "about": "These values are gathered from the members' own records, and the series may have further members that aren't given here. A pair of members is compared in the methods that have both. The methods disagree on it if two put it in opposite orders, each by more than any stated margin, and it's otherwise too close to tell if one is within that margin. Signs are counted likewise. A percentage is null where the mean size is within the margin. Agreement between methods doesn't show that they're right.", "quantities": [{"quantity": "the static energy of sublimation, in kJ/mol", "methods_and_checks": ["Plane-wave PAW DFT in VASP 6.6.1, at 520 eV, without spin–orbit coupling. rev-vdW-DF2 relaxed the crystal, with its cell and in its starting symmetry unless a mode at Γ proved clearly unstable, and the free molecule. r²SCAN-D4, r²SCAN+rVV10 and, in all but the dearest crystals, PBE0-D4 are single points on those structures. The compound is taken to stay this crystal and to evaporate whole: melting, other crystal forms, the loss of a ligand and decomposition weren't calculated, so a value doesn't show that it can be sublimed. In a check against measurements, rev-vdW-DF2 met our marks for enthalpies and temperatures, but missed our mark for changes between like compounds. They're mostly halides, carbonyls, cyclopentadienyls and β-diketonates, with no amide or alkoxide. Some vibrations, single points and gases' shapes were redone after its first scores. On 69 measured crystals the enthalpy's mean error was 13% in rev-vdW-DF2, 13% in r²SCAN-D4, 19% in r²SCAN+rVV10 and 11% in PBE0-D4, with biases of +8%, +3%, +17% and +3%. Part of that is the measurements', as two of one compound differ by 13% on average, in the 39 that have several. In rev-vdW-DF2 the change between 92 like pairs was off by 14 kJ/mol (81% of its mean size), with the right sign in 40 of the 53 changes of 10 kJ/mol or more. On 29, the kelvins at which a measured pressure is reached were off by 8%, 12%, 8% and 12%, in that order of methods, and the pressures by a mean 1.0, 1.6, 1.0 and 1.7 powers of ten. For the 16 metal-organics, hypothetical packings included, log10 of the calculated pressure over the measured one averaged +1.2, +1.9, +0.1 and +2.4, and 9 M(acac)3's entropies of sublimation were 12 to 20% too high, which r²SCAN+rVV10's high enthalpies offset. Hypothetical packings were off by 24% in 25 enthalpies and 15% in 6 temperatures, in rev-vdW-DF2. The worst temperature, ZrBr4's, was off by -44%."], "members": [{"member": "Zr(C5H5)2Cl2 (C5H5 is c1cc[cH-]c1) in P-1, COD 2003328", "rev-vdW-DF2": 114.4, "r²SCAN-D4": 98.5, "r²SCAN+rVV10": 116.1, "PBE0-D4": 101.3}, {"member": "Zr(C5H4Me)2Cl2 (C5H4Me is Cc1cc[cH-]c1) in Pnma, hypothetical, packed as its analogue in COD 2214811", "note": "Free Zr(C5H4Me)2Cl2 has 1 mode under 15 cm⁻¹ in size. Unless it's only a group's turning, such a mode swings too far in the harmonic model, and each may overstate the pressure two to four times.", "rev-vdW-DF2": 123.4, "r²SCAN-D4": 107.4, "r²SCAN+rVV10": 127.7, "PBE0-D4": 106.3}, {"member": "Zr(C7H7)2Cl2 (C7H7 is C=Cc1cc[cH-]c1) in C2/c, COD 4067413", "rev-vdW-DF2": 134.6, "r²SCAN-D4": 117.2, "r²SCAN+rVV10": 137.1, "PBE0-D4": 119.0}, {"member": "Zr(C9H13)(C5H5)Cl2 (C9H13 is CCCCc1ccc[cH-]1; C5H5 is c1cc[cH-]c1) in Pna2_1, COD 1504419", "rev-vdW-DF2": 129.9, "r²SCAN-D4": 111.0, "r²SCAN+rVV10": 131.0, "PBE0-D4": 113.0}, {"member": "Zr(C8H11)2Cl2 (C8H11 is Cc1c[c-](C)cc1C) in C2/c, COD 2102347", "rev-vdW-DF2": 138.2, "r²SCAN-D4": 119.0, "r²SCAN+rVV10": 142.2, "PBE0-D4": 115.9}, {"member": "Zr(C5H4tBu)2Cl2 (C5H4tBu is CC(C)(C)c1cc[cH-]c1) in P2_1, hypothetical, packed as its analogue in COD 4509232", "rev-vdW-DF2": 142.8, "r²SCAN-D4": 120.8, "r²SCAN+rVV10": 144.0, "PBE0-D4": 120.3}, {"member": "Zr(C8H8F3)2Cl2 (C8H8F3 is FC(F)(F)CC[c-]1cccc1) in C2/c, COD 4073557", "rev-vdW-DF2": 158.2, "r²SCAN-D4": 141.3, "r²SCAN+rVV10": 169.1, "PBE0-D4": 135.7}], "agreement": {"margin": 2.0, "all methods": {"on_each_member's_sign": {"agree": 7, "disagree": 0}, "on_each_pair's_order": {"agree": 18, "disagree": 1, "too_close_to_tell": 2}}, "r²SCAN-D4 against rev-vdW-DF2": {"on_each_member's_sign": {"agree": 7, "disagree": 0}, "on_each_pair's_order": {"agree": 19, "disagree": 0, "too_close_to_tell": 2}, "mean_difference": -18.0, "mean_absolute_difference_as_percent_of_the_mean_size": 13.4, "mean_absolute_difference_in_changes_between_members_as_percent_of_their_mean_size": 15.0}, "r²SCAN+rVV10 against rev-vdW-DF2": {"on_each_member's_sign": {"agree": 7, "disagree": 0}, "on_each_pair's_order": {"agree": 20, "disagree": 0, "too_close_to_tell": 1}, "mean_difference": 3.67, "mean_absolute_difference_as_percent_of_the_mean_size": 2.7, "mean_absolute_difference_in_changes_between_members_as_percent_of_their_mean_size": 21.2}, "PBE0-D4 against rev-vdW-DF2": {"on_each_member's_sign": {"agree": 7, "disagree": 0}, "on_each_pair's_order": {"agree": 19, "disagree": 1, "too_close_to_tell": 1}, "mean_difference": -18.6, "mean_absolute_difference_as_percent_of_the_mean_size": 13.8, "mean_absolute_difference_in_changes_between_members_as_percent_of_their_mean_size": 26.6}}}, {"quantity": "the temperature at which the crystal's vapour pressure is 133 Pa, in K", "methods_and_checks": ["Plane-wave PAW DFT in VASP 6.6.1, at 520 eV, without spin–orbit coupling. rev-vdW-DF2 relaxed the crystal, with its cell and in its starting symmetry unless a mode at Γ proved clearly unstable, and the free molecule. r²SCAN-D4, r²SCAN+rVV10 and, in all but the dearest crystals, PBE0-D4 are single points on those structures. The compound is taken to stay this crystal and to evaporate whole: melting, other crystal forms, the loss of a ligand and decomposition weren't calculated, so a value doesn't show that it can be sublimed. Every method shares rev-vdW-DF2's harmonic vibrations. The crystal has no thermal expansion or disorder, which overstates the entropy of sublimation and the pressure. The gas is ideal, with one conformer and any mirror image. Above its melting point the real pressure is the liquid's, which is lower. In a check against measurements, rev-vdW-DF2 met our marks for enthalpies and temperatures, but missed our mark for changes between like compounds. They're mostly halides, carbonyls, cyclopentadienyls and β-diketonates, with no amide or alkoxide. Some vibrations, single points and gases' shapes were redone after its first scores. On 69 measured crystals the enthalpy's mean error was 13% in rev-vdW-DF2, 13% in r²SCAN-D4, 19% in r²SCAN+rVV10 and 11% in PBE0-D4, with biases of +8%, +3%, +17% and +3%. Part of that is the measurements', as two of one compound differ by 13% on average, in the 39 that have several. In rev-vdW-DF2 the change between 92 like pairs was off by 14 kJ/mol (81% of its mean size), with the right sign in 40 of the 53 changes of 10 kJ/mol or more. On 29, the kelvins at which a measured pressure is reached were off by 8%, 12%, 8% and 12%, in that order of methods, and the pressures by a mean 1.0, 1.6, 1.0 and 1.7 powers of ten. For the 16 metal-organics, hypothetical packings included, log10 of the calculated pressure over the measured one averaged +1.2, +1.9, +0.1 and +2.4, and 9 M(acac)3's entropies of sublimation were 12 to 20% too high, which r²SCAN+rVV10's high enthalpies offset. Hypothetical packings were off by 24% in 25 enthalpies and 15% in 6 temperatures, in rev-vdW-DF2. The worst temperature, ZrBr4's, was off by -44%."], "members": [{"member": "Zr(C5H5)2Cl2 (C5H5 is c1cc[cH-]c1) in P-1, COD 2003328", "rev-vdW-DF2": 421.0, "r²SCAN-D4": 359.0, "r²SCAN+rVV10": 427.0, "PBE0-D4": 369.0}, {"member": "Zr(C5H4Me)2Cl2 (C5H4Me is Cc1cc[cH-]c1) in Pnma, hypothetical, packed as its analogue in COD 2214811", "note": "Free Zr(C5H4Me)2Cl2 has 1 mode under 15 cm⁻¹ in size. Unless it's only a group's turning, such a mode swings too far in the harmonic model, and each may overstate the pressure two to four times.", "rev-vdW-DF2": 432.0, "r²SCAN-D4": 373.0, "r²SCAN+rVV10": 448.0, "PBE0-D4": 369.0}, {"member": "Zr(C7H7)2Cl2 (C7H7 is C=Cc1cc[cH-]c1) in C2/c, COD 4067413", "rev-vdW-DF2": 458.0, "r²SCAN-D4": 396.0, "r²SCAN+rVV10": 467.0, "PBE0-D4": 402.0}], "agreement": {"margin": 5.0, "all methods": {"on_each_member's_sign": {"agree": 3, "disagree": 0}, "on_each_pair's_order": {"agree": 2, "disagree": 0, "too_close_to_tell": 1}}, "r²SCAN-D4 against rev-vdW-DF2": {"on_each_member's_sign": {"agree": 3, "disagree": 0}, "on_each_pair's_order": {"agree": 3, "disagree": 0}, "mean_difference": -61.0, "mean_absolute_difference_as_percent_of_the_mean_size": 14.0, "mean_absolute_difference_in_changes_between_members_as_percent_of_their_mean_size": 8.1}, "r²SCAN+rVV10 against rev-vdW-DF2": {"on_each_member's_sign": {"agree": 3, "disagree": 0}, "on_each_pair's_order": {"agree": 3, "disagree": 0}, "mean_difference": 10.3, "mean_absolute_difference_as_percent_of_the_mean_size": 2.4, "mean_absolute_difference_in_changes_between_members_as_percent_of_their_mean_size": 27.0}, "PBE0-D4 against rev-vdW-DF2": {"on_each_member's_sign": {"agree": 3, "disagree": 0}, "on_each_pair's_order": {"agree": 2, "disagree": 0, "too_close_to_tell": 1}, "mean_difference": -57.0, "mean_absolute_difference_as_percent_of_the_mean_size": 13.0, "mean_absolute_difference_in_changes_between_members_as_percent_of_their_mean_size": 29.7}}}]}